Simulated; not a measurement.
{"property": "core-level binding energies and their shifts (XPS)", "surface": "bare CoSi₂(111), ending in a Si–Co–Si trilayer", "species": "SOCl2 (thionyl chloride), after a reaction on the surface. It is split into OS (bonded to the surface's Co and Si) and 2 × Cl (bonded to the surface's Co and Si). Within the adsorbate 2 S–Cl bonds opened.", "structure_from": "r²SCAN+rVV10 in our DFT code relaxed it, after a search with a learned potential. That search was for the whole adsorbate and met this product on the way, so other products may lie lower, and the barrier to it wasn't calculated. In that functional it lies at -5.22 eV from the clean slab and the free adsorbate.", "series": ["Core levels of the products of the adsorption of chlorinating gases on bare CoSi₂(111), ending in a Si–Co–Si trilayer, changing the gas", "Core levels of the products of the adsorption of compounds of S on bare CoSi₂(111), ending in a Si–Co–Si trilayer, changing the ligands", "Core levels of the products of the adsorption of SOCl2 on bare silicides and aluminides, changing the compound"], "slab": "The slab was cut from the bulk crystal, with 3 Si–Co–Si trilayers. The lowest is held at the bulk's places. Here its cell has 54 Si, 27 Co, S, O and 2 Cl in all, on 1.10 nm², which makes 0.91 of the added species per nm².", "definition": "A binding energy is the energy that takes one electron out of that atom's core shell, with the other electrons relaxed and the nuclei held, as in the main line of an X-ray photoelectron spectrum (XPS). It counts from the Fermi level. For a shift from a gas, the clean face's work function is added. A shift is this line less the other, so that a positive one is a higher binding energy. Its initial-state part is the change in the depth of the shell's Kohn–Sham level without a hole, and its final-state part is the rest, which is negative where the hole is better screened. Satellites, multiplets and vibrations are left out.", "method": "Plane-wave PAW DFT in VASP 6.6.1, in r²SCAN, RPBE and PBEsol, all on that one structure, with a cutoff of 450 eV, real-space projectors, Gaussian smearing of 0.15 eV, a shifted 3×3 mesh, and the Coulomb kernel cut off across the vacuum. The PAW files are Si_GW, Co, S_GW, O and Cl_GW. Each energy is the difference of two self-consistent total energies, with and without the hole (ΔSCF). The hole is spherical and has no spin, and the rest of the core is frozen. The runs have no spin. The electron goes to the Fermi level. Our own classical correction, for a charge and its mirror image with the calculated dipole, takes out the repulsion of the hole's periodic images. Charges are Bader's, from critic2, and count the hole's own. They're only a rough guide to a shift, since a hole makes its atom's basin swell, and the border between two atoms of one element moves easily. So a species' gain of Bader electrons overstates what the hole draws from the slab, most of all where its atom is bonded to the surface. A bond here is a distance within about 0.4 Å of the sum of two covalent radii.", "scale": "The calculation gives only differences, so each functional is made to match one measured line of each element, which no shift depends on: Cl 2p3/2 at 207.39 eV in HCl gas (as given by Beach, 1985); S 2p3/2 at 170.2 eV in H2S gas (as given by Jolly, 1980); O 1s at 539.9 eV in H2O gas (as given by Ozaki et al., 2016); Co 2p3/2 at 778.06 eV from the Fermi level in CoTe₂ (as given by Shelke et al., 2025); Si 2p3/2 at 107.1 eV in SiH4 gas (our estimate from the 107.3 eV that Ozaki et al., 2016 give for Si 2p, which we take for the doublet's centre).", "known_errors": "Our lab check was on faces of metals, clean and with atoms or small molecules. r²SCAN missed 19 measured shifts of the substrate's own top atoms by 0.07 eV on average, or 20% of their mean size (RPBE by 0.06 eV and PBEsol by 0.06 eV), and by 0.1 at most, and had the right sign in 15 of the 15 of 0.2 eV or more. It missed 34 binding energies by 0.20 eV on average, or 0.05% (RPBE by 0.26 eV and PBEsol by 0.27 eV), and by 0.7 at most. In a change of those from one species or surface to another it missed by 0.29 eV, or 23% of the changes' mean size. That met our own marks. It had no case like this one, with such a species on this sort of substrate, so these values' errors may be larger. The scale of Co is set in a metallic crystal, and carries over to other materials less well. On such scales r²SCAN's binding energies of gases were off from measurements by -0.1 to +0.1 eV for Sn, -1.2 to -0.3 eV for Ti, -1.1 to -0.3 eV for Cr, +0.3 to +0.4 eV for Fe and +0.2 to +0.9 eV for Co (at most 0.3%), and no other element was tested. A distance between such a line and another element's has that error too, and shifts between like compounds should be surer. On the molecules by which we chose the PAW files, r²SCAN's shifts differed on average from those of all-electron PySCF, whose whole core relaxes, by 0.09 eV for Cl (3%; 7 molecules; 0.03 eV in the final-state part alone), 0.29 eV for S (6%; 6 molecules; 0.05 eV in the final-state part alone), 0.03 eV for O (2%; 8 molecules; 0.05 eV in the final-state part alone), 0.04 eV for Co (5%; 2 molecules; 0.17 eV in the final-state part alone) and 0.18 eV for Si (7%; 6 molecules; 0.11 eV in the final-state part alone). In tests on Al, Cu or Ru, a line moved by 0.02 eV on average and 0.07 at most with the holes twice as far apart, at the same coverage (6 holes, in PBEsol); by 0.01 eV on average and 0.02 at most with a finer k-mesh (6 holes, in PBEsol); by 0.04 eV on average and 0.14 at most with a cutoff of 600 eV and exact projectors (6 holes, in r²SCAN). At the top of a tall species the holes' distance moved one by 0.11 eV. No thicker slab of a metal was tested. No shift of a surface species from a free molecule was checked against measurements, and such a one also has the error of the face's vacuum level. The lines are for this coverage, and include the field of the species in the other cells. In three PBEsol tests outside metals, a quarter of the coverage moved a line by 0.14 to 0.37 eV, or 14 to 27% of the species' change to the vacuum level. A line also depends on its structure: bonds 0.02 Å shorter moved one molecule's Hf 4f by 0.22 eV.", "not_calculated": "The lines of 2 further sorts of atom in or beside the species.", "substrate": {"about": "Its own lines are of a hole in a supercell of 81 atoms of the bulk crystal, at the slab's calculated lattice. The scales' crystals have lattices of their own, so even a pure metal's line can differ a little from the one that sets its scale.", "binding_energy_eV": {"Co 2p3/2": {"r²SCAN": 778.54, "RPBE": 778.61, "PBEsol": 778.59}, "Si 2p3/2": {"r²SCAN": 99.39, "RPBE": 99.5, "PBEsol": 99.58}}, "clean_face's_work_function_eV": {"r²SCAN": 5.29, "RPBE": 5.06, "PBEsol": 5.2}, "work_function_with_the_species_in_r²SCAN_eV": 5.13}, "lines": [{"line": "Cl 2p3/2", "atom": "Cl1", "which_is": "Cl, bonded to Si and Co of the surface", "atoms_like_it_with_itself": 2, "bond_lengths_ang": {"surface Si": [2.18], "surface Co": [2.38]}, "height_over_the_clean_face's_outermost_heavy_atom_ang": 1.7, "binding_energy_eV": {"r²SCAN": 198.75, "RPBE": 198.78, "PBEsol": 198.82}, "shifts": [{"from": "free SOCl2's Cl bonded to S", "eV": {"r²SCAN": -2.39, "RPBE": -2.49, "PBEsol": -2.4}, "initial-state_part_in_r²SCAN_eV": 0.27, "final-state_part_in_r²SCAN_eV": -2.66}], "in_r²SCAN": {"bader_charge_without_and_with_the_hole_e": [-0.66, -0.08], "species'_gain_of_bader_electrons_with_the_hole": 0.49, "correction_for_the_hole's_images_already_included_eV": -0.01}}, {"line": "S 2p3/2", "atom": "S2", "which_is": "S in OS, bonded to O, and to Co and Si of the surface", "atoms_like_it_with_itself": 1, "bond_lengths_ang": {"O": [1.68], "surface Co": [2.17], "surface Si": [2.35]}, "height_over_the_clean_face's_outermost_heavy_atom_ang": 1.5, "binding_energy_eV": {"r²SCAN": 163.0, "RPBE": 163.01, "PBEsol": 163.08}, "shifts": [{"from": "free SOCl2's S bonded to O and 2 Cl", "eV": {"r²SCAN": -6.11, "RPBE": -6.02, "PBEsol": -5.88}, "initial-state_part_in_r²SCAN_eV": -2.34, "final-state_part_in_r²SCAN_eV": -3.77}], "in_r²SCAN": {"bader_charge_without_and_with_the_hole_e": [0.11, 0.02], "species'_gain_of_bader_electrons_with_the_hole": 0.85, "correction_for_the_hole's_images_already_included_eV": 0.0}}, {"line": "O 1s", "atom": "O3", "which_is": "O in OS, bonded to S, and to Si of the surface", "atoms_like_it_with_itself": 1, "bond_lengths_ang": {"S": [1.68], "surface Si": [1.72]}, "height_over_the_clean_face's_outermost_heavy_atom_ang": 1.6, "binding_energy_eV": {"r²SCAN": 530.84, "RPBE": 530.82, "PBEsol": 530.97}, "shifts": [{"from": "free SOCl2's O bonded to S", "eV": {"r²SCAN": -3.01, "RPBE": -3.14, "PBEsol": -3.02}, "initial-state_part_in_r²SCAN_eV": 0.15, "final-state_part_in_r²SCAN_eV": -3.16}], "in_r²SCAN": {"bader_charge_without_and_with_the_hole_e": [-1.27, -0.82], "species'_gain_of_bader_electrons_with_the_hole": 0.73, "correction_for_the_hole's_images_already_included_eV": 0.0}}, {"line": "Co 2p3/2", "atom": "Co4", "which_is": "surface Co bonded to 7 Si, and to Cl of the species", "atoms_like_it_with_itself": 2, "bond_lengths_ang": {"Si": "2.29 to 2.38", "species Cl": [2.42]}, "height_over_the_clean_face's_outermost_heavy_atom_ang": -0.5, "binding_energy_eV": {"r²SCAN": 778.28, "RPBE": 778.33, "PBEsol": 778.34}, "shifts": [{"from": "the substrate's own line", "eV": {"r²SCAN": -0.26, "RPBE": -0.27, "PBEsol": -0.25}, "initial-state_part_in_r²SCAN_eV": -0.09, "final-state_part_in_r²SCAN_eV": -0.17}], "in_r²SCAN": {"bader_charge_without_and_with_the_hole_e": [-0.82, -0.56], "range_of_the_like_atoms'_initial-state_shifts_from_this_one_eV": [0.0, 0.06], "correction_for_the_hole's_images_already_included_eV": 0.0}}, {"line": "Si 2p3/2", "atom": "Si5", "which_is": "surface Si bonded to 3 Co and 2 Si, and to Cl of the species", "atoms_like_it_with_itself": 1, "bond_lengths_ang": {"Co": [2.22, 2.22, 2.35], "Si": [2.58, 2.62], "species Cl": [2.18]}, "height_over_the_clean_face's_outermost_heavy_atom_ang": 0.0, "binding_energy_eV": {"r²SCAN": 99.45, "RPBE": 99.52, "PBEsol": 99.63}, "shifts": [{"from": "the substrate's own line", "eV": {"r²SCAN": 0.06, "RPBE": 0.03, "PBEsol": 0.05}, "initial-state_part_in_r²SCAN_eV": 0.18, "final-state_part_in_r²SCAN_eV": -0.12}], "in_r²SCAN": {"bader_charge_without_and_with_the_hole_e": [0.95, 0.02], "correction_for_the_hole's_images_already_included_eV": 0.0}}, {"line": "Co 2p3/2", "atom": "Co6", "which_is": "surface Co bonded to 7 Si, and to S of the species", "atoms_like_it_with_itself": 1, "bond_lengths_ang": {"Si": "2.26 to 2.36", "species S": [2.17]}, "height_over_the_clean_face's_outermost_heavy_atom_ang": -0.7, "binding_energy_eV": {"r²SCAN": 778.54, "RPBE": 778.6, "PBEsol": 778.6}, "shifts": [{"from": "the substrate's own line", "eV": {"r²SCAN": 0.0, "RPBE": 0.0, "PBEsol": 0.0}, "initial-state_part_in_r²SCAN_eV": 0.07, "final-state_part_in_r²SCAN_eV": -0.07}], "in_r²SCAN": {"bader_charge_without_and_with_the_hole_e": [-1.0, -0.73], "correction_for_the_hole's_images_already_included_eV": 0.0}}, {"line": "Si 2p3/2", "atom": "Si7", "which_is": "surface Si bonded to 3 Co and 2 Si, and to O of the species", "atoms_like_it_with_itself": 1, "bond_lengths_ang": {"Co": [2.25, 2.29, 2.3], "Si": [2.52, 2.59], "species O": [1.72]}, "height_over_the_clean_face's_outermost_heavy_atom_ang": 0.0, "binding_energy_eV": {"r²SCAN": 99.77, "RPBE": 99.83, "PBEsol": 99.91}, "shifts": [{"from": "the substrate's own line", "eV": {"r²SCAN": 0.38, "RPBE": 0.34, "PBEsol": 0.34}, "initial-state_part_in_r²SCAN_eV": 0.31, "final-state_part_in_r²SCAN_eV": 0.07}], "in_r²SCAN": {"bader_charge_without_and_with_the_hole_e": [1.18, 0.35], "correction_for_the_hole's_images_already_included_eV": 0.0}}], "agreement_of_the_functionals": {"shifts_whose_sign_they_agree_on": 5, "shifts_whose_sign_they_disagree_on": 0, "other_shifts_within_0.1_eV_of_zero_in_one_or_more": 2, "their_mean_span": "0.08 eV, or 5% of the shifts' mean size"}, "clean_face's_top_atoms'_binding_energies_in_r²SCAN_eV": ["Si bonded to 3 Co and 3 Si, 0.0 Å deep: 98.54", "Co bonded to 7 Si, 0.7 Å deep: 778.24", "Si bonded to 4 Co and 3 Si, 1.4 Å deep: 99.23", "Si bonded to 4 Co, 2.9 Å deep: 99.33"], "structure": {"about": "In Å, with z along the outward normal. The atoms with lines are numbered, and the rest of the species and the slab's nearest atoms follow.", "cell_ang": [[11.259, 0.0, 0.0], [-5.629, 9.75, 0.0], [0.0, 0.0, 20.0]], "atoms": ["Cl1 0.00 0.00 0.00", "S2 3.93 -1.19 -0.21", "O3 2.56 -2.16 -0.11", "Co4 -1.90 -4.19 -2.20", "Si5 -0.03 1.37 -1.69", "Co6 3.74 -0.81 -2.34", "Si7 1.93 -2.07 -1.71", "Cl -1.90 -3.22 0.02", "Si -1.96 -1.94 -1.73", "Co -1.89 2.36 -2.38", "Co 1.84 2.36 -2.36", "Co 1.86 -4.16 -2.51", "Si 3.72 1.37 -1.73", "Si 1.85 0.20 -3.11", "Si 5.63 0.19 -3.17", "Co 0.00 -0.92 -2.19", "Si 0.06 -5.29 -1.77", "Si -1.90 -6.29 -3.15", "Si -3.87 -5.29 -1.72", "Si 3.74 -0.89 -4.66", "Si -0.06 -3.05 -3.06", "Si -3.74 -3.09 -3.13", "Si 5.62 -2.00 -1.63", "Si 3.76 -3.03 -3.16", "Si -1.90 -4.16 -4.58", "Si -0.03 3.48 -3.19", "Si -1.88 0.21 -3.13"]}, "run_times": ["the ground state of a slab in VASP, in PBEsol and then RPBE and then r²SCAN (85 atoms): 1,568 s on 16 vCPUs (AMD EPYC).", "a core hole of a slab in VASP, in PBEsol and then RPBE and then r²SCAN, 7 runs (85 atoms): 1,135 to 2,085 s each on 16 vCPUs (AMD EPYC, Intel Xeon)."]}